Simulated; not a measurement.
{"material": "amorphous Zr₆₈P₁₈Cu₁₄", "nominal_atomic_percent": {"Cu": 14.0, "P": 18.0, "Zr": 68.0}, "how_its_cells_were_made": "The learned potential PET-MAD-S 1.6 cooled 6 melts of about 100 atoms (starting temperature 2300 to 2600 K) at 25 to 29 K/ps, with its pressure corrected to DFT's, to 45% of their starting temperature, and then to 300 K in a few ps. VASP, in r²SCAN at one k-point, without spin, then relaxed each glass's atoms and volume at 0 K. So fast a quench leaves more disorder than a real glass has, and the composition may really crystallise or unmix.", "cell": "Number 5 of 6. One cell's values scatter about the glass's.", "atoms_in_the_cell": {"Cu": 14, "P": 18, "Zr": 68}, "structure": {"method": "A learned potential's quench, relaxed in r²SCAN by VASP.", "cubic_cell_side_angstrom": 12.535, "positions_angstrom": {"Cu": [[1.59, 0.09, 6.23], [8.04, 7.1, 9.15], [6.79, 8.46, 0.87], [12.16, 12.28, 1.14], [4.9, 5.84, 10.84], [1.43, 10.63, 7.91], [3.23, 12.3, 12.28], [5.23, 1.01, 12.19], [6.34, 2.21, 1.38], [7.01, 4.88, 9.2], [11.58, 4.72, 10.18], [3.42, 0.87, 4.77], [0.89, 11.83, 11.61], [0.57, 2.68, 10.66]], "P": [[1.04, 8.07, 1.02], [0.57, 7.59, 5.45], [9.55, 7.28, 3.75], [0.12, 6.81, 9.68], [6.79, 12.05, 7.53], [9.79, 3.82, 6.72], [1.9, 3.29, 8.87], [10.04, 10.07, 7.72], [10.94, 0.95, 8.79], [0.21, 3.17, 2.54], [4.79, 9.5, 8.63], [6.42, 10.96, 3.79], [4.19, 5.6, 2.56], [5.05, 3.16, 6.31], [9.92, 0.73, 4.6], [9.7, 11.87, 1.09], [3.85, 9.4, 2.01], [6.19, 6.99, 5.58]], "Zr": [[1.7, 10.63, 1.53], [0.94, 5.05, 4.48], [6.24, 3.4, 11.24], [0.94, 8.91, 11.07], [10.7, 4.97, 2.69], [8.69, 5.62, 11.25], [8.77, 12.23, 9.28], [11.72, 2.64, 5.04], [3.56, 1.73, 10.28], [4.09, 5.49, 5.38], [10.89, 5.88, 5.57], [5.83, 11.7, 10.26], [11.1, 11.28, 3.4], [8.47, 3.69, 1.08], [7.55, 9.61, 8.66], [1.44, 1.76, 0.55], [12.32, 8.58, 7.8], [5.64, 10.9, 0.97], [11.73, 6.55, 12.26], [4.27, 4.4, 8.6], [5.67, 7.07, 8.07], [8.55, 11.18, 5.67], [10.98, 0.88, 11.47], [4.07, 0.8, 2.15], [1.11, 0.52, 8.99], [8.57, 9.61, 2.86], [0.96, 10.24, 5.08], [9.16, 7.37, 1.02], [10.76, 9.14, 5.31], [2.99, 8.57, 6.57], [10.24, 8.39, 10.26], [11.47, 12.1, 6.6], [10.23, 5.95, 8.37], [7.22, 4.57, 6.6], [2.78, 3.28, 3.2], [2.45, 2.69, 6.43], [3.78, 10.8, 4.19], [7.95, 0.91, 12.09], [6.2, 1.9, 8.52], [5.89, 9.72, 6.12], [10.6, 1.7, 2.14], [6.25, 5.82, 0.81], [11.94, 7.86, 2.93], [8.48, 7.87, 6.34], [5.59, 8.12, 3.3], [1.39, 5.4, 1.5], [5.86, 8.44, 10.89], [3.54, 7.51, 0.25], [11.28, 9.77, 0.36], [3.97, 11.97, 7.49], [1.89, 5.08, 10.89], [9.13, 2.96, 9.65], [2.99, 10.65, 10.19], [7.9, 0.34, 2.85], [2.92, 7.59, 9.4], [8.88, 1.46, 6.88], [8.3, 10.35, 11.87], [11.96, 3.15, 8.02], [8.69, 3.11, 4.22], [7.52, 5.77, 3.62], [2.49, 7.74, 3.42], [5.94, 0.73, 5.37], [11.56, 10.99, 9.82], [1.3, 5.65, 7.52], [1.09, 0.56, 3.49], [3.95, 3.72, 0.48], [11.51, 3.65, 0.03], [5.68, 3.42, 3.64]]}}, "density": {"method": "The volume that VASP's r²SCAN gave after the learned potential's quench.", "known_error": "Against 31 measured amorphous metals it was 3% high on average, and its root-mean-square error in a change was 9%.", "g_per_cm3": 6.45}, "resistivity": {"method": "Calculated by the Kubo–Greenwood formula, in r²SCAN without spin, by our plane-wave PAW DFT code, at 500 eV on a shifted 3×3×3 mesh. The formula's delta function is broadened to a half-width of 0.1 eV at 1/e of its height. The conductivity is averaged over the axes. The structure is VASP's relaxed one, with no thermal motion, so the temperature enters only by the Fermi function. Spin–orbit coupling, localisation beyond the cell, and a real sample's impurities, voids and surfaces are left out.", "known_error": "It narrowly missed our bar on 93 measured amorphous metals with under 40% of Mn, Fe and Co. It was about 10% low on average, and the root-mean-square error of the logarithm was 26% (32% among films), against 53% for one constant. By a split made afterwards, the 71 that are based on transition metals give 21% against 28%, with 83% of clearly different pairs in the right order, where our bar is 85%. All ten that measure over 300 µΩ cm came out at 0.4 to 0.7 of that. Only one of the 93 held nitrogen, and none was a boride or phosphide of an early transition metal.", "at_300_k_microohm_cm": 183.0, "at_other_broadenings_microohm_cm": {"0.05 eV": 188.0, "0.2 eV": 175.0, "0.4 eV": 169.0}, "notes_on_the_results": {"cautions": ["Among the checked alloys that were calculated at 100 to 200 µΩ cm, one constant did as well as this method (22%), so a small difference from another such alloy may not be real."]}}, "density_of_states": {"method": "Our sums over the same levels, in r²SCAN without spin, by our plane-wave PAW DFT code, each broadened by exp(−x²/s²) with s = 0.15 eV, and counting both spins.", "known_error": "It wasn't checked against measurements. A measured Sommerfeld coefficient is larger than the bare one, by the electrons' coupling to vibrations and spins.", "at_the_fermi_level_per_ev_and_atom": 0.84}, "run_times": ["r²SCAN ground state and Kubo–Greenwood sums in our DFT code (100 atoms): 335 s on 16 vCPUs (AMD EPYC)."]}